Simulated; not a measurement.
{"material": "amorphous Ta₇₂Mg₂₈ oxide", "family": "amorphous high-κ oxides", "design": {"base": "Ta", "second": "Mg", "second_percent": 28, "third": null, "third_percent": 0, "fourth": null, "fourth_percent": 0, "nitrogen": 0}, "nominal_atomic_percent": {"Mg": 9.09, "O": 67.53, "Ta": 23.38}, "method": "One cell of this glass, which learned potentials quenched from the melt and DFT then relaxed. One cell's values scatter about the glass's. Springs kept the hot anions from pairing. So fast a quench leaves more disorder than a real glass has, and the composition may really crystallise or unmix. VASP then calculated the cells in r²SCAN+rVV10 at one k-point, without spin. A cell counts as relaxed if no force is over 0.15 eV/Å. A learned potential proposes how the ions follow a strain or a field, and directions in which it slides are pinned. That can leave one cell's modulus a fifth too high. The moduli are Voigt's averages, an upper bound. Neighbours are counted within 1.32 times the cation's usual distance to its three nearest anions, and their means are over the cations. The mean bond length averages each kind of bond's median. The formation energy is from the elements' crystals and molecules, whose runs had their own cutoff and k-meshes, with no correction. The electrons' responses are plain r²SCAN's. The spectrum is of independent electrons on a finer mesh, with the empty bands raised by HSE06's shift. Tauc's line is fitted where α is 30,000 to 200,000 per cm, and no gap is given where it ends well below the cells' lowest transitions. The index is at 633 nm, from ε∞ in a finite field, with that spectrum's dispersion.", "check_against_measurements": {"summary": "Against measurements on dense films and bulk glasses of oxides and oxynitrides, this method's mean error, and its root-mean-square error in a change, were: density 1% low and 5% (45 cases); Young's modulus 18% low and 21% (29 cases); index 1% high and 3% (34 cases); dielectric constant κ 3% low and 37% (76 cases); Tauc gap 13% low and 23% (31 cases, and 1 with no value). Over amorphous materials of all sorts, they were 1% high and 2% for 50 bond lengths, and 1% high and 13% for 53 coordination numbers. No formation energy or thermal conductivity was compared.", "properties": {"density": {"bar": "met", "least_change_taken_as_resolved": "12%"}, "Young's modulus": {"bar": "missed, with an error in a change of 21% (23% among films), against a bar of 11% and 64% for predicting no change", "least_change_taken_as_resolved": "26%"}, "refractive index": {"bar": "missed, with an error in a change of 4.1% among films, against a bar of 3.5% and 19% for predicting no change", "least_change_taken_as_resolved": "7%"}, "dielectric constant κ": {"bar": "missed, with an error in a change of 37% (45% among films), against a bar of 15% and 90% for predicting no change", "least_change_taken_as_resolved": "57%"}, "Tauc gap": {"bar": "missed, with an error in a change of 23%, against a bar of 9% and 39% for predicting no change", "least_change_taken_as_resolved": "26%"}, "mean bond length": {"bar": "missed, with an error in a change of 2.7% among films, against a bar of 2% and 22% for predicting no change", "least_change_taken_as_resolved": "4%"}, "mean coordination number": {"bar": "missed, with an error in a change of 13% (15% among films), against a bar of 10% and 69% for predicting no change", "least_change_taken_as_resolved": "17%"}}}, "atoms_in_the_cell": {"Mg": 10, "O": 70, "Ta": 24}, "density_g_per_cm3": 6.976, "youngs_modulus_gpa": 115.073, "mean_coordination": 5.618, "mean_bond_length_angstrom": 1.987, "formation_energy_ev_per_atom": -3.038, "bulk_modulus_gpa": 91.699, "shear_modulus_gpa": 44.572, "failures": [], "structure_from_the_learned_potential": {"cubic_cell_side_angstrom": 11.128, "positions_angstrom": {"Mg": [[0.843, 0.161, 0.316], [1.66, 9.619, 2.654], [1.571, 4.96, 5.944], [5.69, 5.668, 3.454], [8.285, 7.355, 9.047], [10.856, 5.865, 9.582], [9.397, 8.503, 6.323], [6.553, 7.554, 1.136], [8.599, 0.022, 1.433], [7.928, 0.16, 5.484]], "O": [[1.281, 2.869, 1.551], [9.815, 7.857, 4.257], [9.532, 1.884, 9.248], [6.698, 9.16, 2.238], [6.913, 7.193, 3.97], [1.696, 3.533, 7.56], [1.39, 5.119, 3.82], [4.864, 3.084, 6.844], [3.326, 4.481, 2.069], [5.185, 0.781, 9.842], [3.981, 6.488, 3.872], [7.986, 4.35, 2.043], [0.108, 5.076, 0.367], [0.171, 8.959, 6.774], [1.489, 7.855, 3.579], [7.924, 0.326, 7.51], [10.735, 0.224, 7.993], [10.03, 0.222, 5.524], [10.579, 0.594, 1.768], [5.269, 0.459, 1.215], [8.28, 7.003, 1.833], [8.403, 6.78, 6.367], [5.365, 3.181, 0.462], [8.918, 9.095, 8.318], [1.225, 1.327, 6.678], [4.652, 9.268, 9.981], [10.963, 3.851, 9.391], [5.975, 3.771, 3.889], [5.498, 5.953, 1.507], [7.422, 1.698, 1.733], [2.78, 3.532, 5.165], [9.301, 9.295, 1.698], [10.832, 5.676, 5.654], [0.805, 2.15, 3.889], [7.188, 2.779, 9.82], [2.3, 9.862, 8.73], [8.61, 10.739, 3.532], [3.24, 1.29, 8.324], [6.82, 7.616, 10.366], [9.29, 2.308, 3.696], [3.429, 0.903, 5.597], [4.999, 10.48, 7.277], [1.004, 1.747, 10.051], [10.836, 7.114, 1.806], [1.06, 9.214, 0.836], [2.488, 9.566, 6.037], [9.755, 7.182, 10.563], [0.776, 10.595, 4.183], [10.306, 10.231, 10.464], [8.742, 4.657, 10.75], [7.672, 9.154, 5.374], [0.98, 7.082, 8.775], [10.069, 3.301, 7.147], [3.459, 9.673, 3.654], [7.114, 2.001, 5.199], [5.918, 5.597, 5.793], [4.578, 6.009, 10.167], [2.767, 4.201, 10.592], [4.863, 8.416, 5.559], [7.562, 3.936, 7.471], [3.623, 2.052, 3.071], [7.834, 0.223, 10.603], [5.436, 11.115, 4.146], [6.402, 7.51, 7.846], [9.246, 5.558, 8.383], [3.694, 7.659, 8.086], [10.109, 5.076, 2.929], [2.489, 0.031, 1.629], [8.224, 4.363, 5.004], [2.204, 6.885, 6.113]], "Ta": [[8.118, 8.803, 3.329], [0.582, 10.698, 6.12], [8.957, 10.91, 8.881], [6.435, 3.597, 5.918], [9.385, 5.633, 1.239], [9.266, 4.992, 6.416], [4.071, 0.342, 2.566], [4.331, 10.394, 5.442], [3.065, 2.396, 6.759], [7.61, 2.969, 3.156], [6.579, 7.368, 5.847], [5.207, 7.566, 9.337], [0.176, 2.161, 8.231], [1.11, 3.547, 10.972], [10.471, 8.686, 0.408], [8.726, 3.654, 9.151], [4.412, 4.747, 0.552], [2.185, 3.432, 3.263], [10.552, 0.911, 3.602], [4.047, 10.755, 8.845], [6.403, 1.529, 11.039], [11.081, 6.546, 3.62], [3.077, 7.778, 4.659], [1.942, 8.202, 7.738]]}}, "structure_relaxed_by_dft": {"cubic_cell_side_angstrom": 11.074, "positions_angstrom": {"Mg": [[0.858, 0.146, 0.296], [1.669, 9.589, 2.624], [1.57, 4.94, 5.922], [5.676, 5.644, 3.428], [8.242, 7.308, 8.998], [10.796, 5.81, 9.554], [9.354, 8.472, 6.277], [6.498, 7.542, 1.122], [8.579, 0.042, 1.414], [7.878, 0.168, 5.438]], "O": [[1.296, 2.813, 1.552], [9.765, 7.837, 4.232], [9.478, 1.85, 9.205], [6.628, 9.134, 2.231], [6.889, 7.154, 3.943], [1.67, 3.527, 7.538], [1.395, 5.105, 3.818], [4.857, 3.064, 6.874], [3.285, 4.475, 2.047], [5.126, 0.783, 9.829], [3.967, 6.454, 3.838], [7.915, 4.385, 2.046], [0.096, 5.041, 0.387], [0.173, 8.885, 6.735], [1.48, 7.834, 3.538], [7.874, 0.315, 7.454], [10.689, 0.205, 7.932], [9.975, 0.194, 5.49], [10.545, 0.58, 1.751], [5.306, 0.437, 1.239], [8.227, 7.009, 1.834], [8.368, 6.752, 6.326], [5.359, 3.16, 0.488], [8.88, 9.03, 8.263], [1.22, 1.335, 6.625], [4.587, 9.214, 9.983], [10.886, 3.813, 9.36], [5.91, 3.746, 3.866], [5.461, 5.943, 1.492], [7.439, 1.718, 1.693], [2.795, 3.531, 5.161], [9.244, 9.265, 1.665], [10.788, 5.659, 5.626], [0.797, 2.163, 3.901], [7.13, 2.753, 9.728], [2.233, 9.821, 8.691], [8.573, 10.707, 3.501], [3.186, 1.286, 8.322], [6.798, 7.599, 10.316], [9.258, 2.32, 3.679], [3.438, 0.909, 5.578], [4.987, 10.417, 7.29], [0.991, 1.725, 10.002], [10.778, 7.09, 1.784], [1.079, 9.158, 0.818], [2.486, 9.532, 6.008], [9.682, 7.121, 10.517], [0.797, 10.561, 4.151], [10.273, 10.18, 10.386], [8.687, 4.62, 10.7], [7.615, 9.11, 5.352], [0.971, 7.034, 8.779], [10.01, 3.269, 7.106], [3.461, 9.625, 3.641], [7.082, 2.0, 5.146], [5.874, 5.567, 5.75], [4.562, 5.962, 10.086], [2.757, 4.172, 10.514], [4.829, 8.365, 5.537], [7.532, 3.94, 7.418], [3.624, 2.033, 3.072], [7.799, 0.199, 10.54], [5.45, 11.049, 4.152], [6.385, 7.464, 7.806], [9.21, 5.531, 8.338], [3.678, 7.644, 8.039], [10.061, 5.054, 2.917], [2.51, 0.029, 1.597], [8.173, 4.351, 4.95], [2.183, 6.859, 6.09]], "Ta": [[8.073, 8.756, 3.287], [0.596, 10.639, 6.097], [8.909, 10.848, 8.835], [6.377, 3.593, 5.88], [9.32, 5.623, 1.226], [9.211, 4.975, 6.374], [4.085, 0.316, 2.568], [4.337, 10.346, 5.456], [3.059, 2.392, 6.752], [7.575, 2.975, 3.154], [6.542, 7.353, 5.821], [5.178, 7.536, 9.294], [0.176, 2.144, 8.185], [1.104, 3.516, 10.932], [10.433, 8.627, 0.397], [8.683, 3.625, 9.091], [4.387, 4.722, 0.541], [2.188, 3.399, 3.261], [10.496, 0.898, 3.589], [3.998, 10.7, 8.843], [6.383, 1.532, 10.992], [11.042, 6.511, 3.611], [3.061, 7.744, 4.628], [1.904, 8.153, 7.712]]}}, "run_times": ["melt and quench on the learned potential PET-MAD-S 1.6 (with VASP's single points, to correct its pressure), 6 runs (102 to 104 atoms): 7,402 to 7,946 s each on 4 vCPUs (AMD EPYC).", "r²SCAN+rVV10 relaxation in VASP, 6 runs (102 to 104 atoms): 411 to 903 s each on 16 vCPUs (AMD EPYC, Intel Xeon).", "r²SCAN response to a field in VASP, 4 runs (102 to 104 atoms): 1,175 to 3,326 s each on 16 vCPUs (AMD EPYC, Intel Xeon).", "r²SCAN+rVV10 force constants in VASP, 4 runs (102 to 104 atoms): 672 to 995 s each on 16 vCPUs (AMD EPYC).", "r²SCAN+rVV10 elastic constants in VASP, 6 runs (102 to 104 atoms): 955 to 1,471 s each on 16 vCPUs (AMD EPYC, Intel Xeon).", "HSE06 levels in VASP, 4 runs (102 to 104 atoms): 245 to 335 s each on 16 vCPUs (AMD EPYC).", "r²SCAN optical spectrum in VASP, 4 runs (102 to 104 atoms): 562 to 1,541 s each on 16 vCPUs (AMD EPYC, Intel Xeon)."]}